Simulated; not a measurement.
{"formula": "CaMgIn5", "space_group": "P4/mmm", "property": "plasma frequency and Fermi velocity", "method": {"name": "r²SCAN", "program": "The DFT code and BoltzTraP2 26.3.1", "known_error": "In our tests on 28 metals, its plasma frequencies missed the measured ones by 13% in the median and were mostly too high, most of all in the magnets Fe and FeSn, at 1.7 and 2.6 times the measured."}, "notes": ["BoltzTraP2 interpolated the bands from 13230 irreducible k-points. The sums over the Fermi surface are at 300 K, without spin–orbit coupling. The plasma frequency is Drude's, unscreened. All electrons are taken to have one mean free path λ, which isn't calculated. Correlations that make electrons heavier are left out."], "values": {"plasma_frequency_eV": 6.07, "rms_fermi_velocity_1e5_m_per_s": 9.91, "resistivity_times_mean_free_path_1e-16_ohm_m2": 14.0, "lowest_plasma_frequency_eV": 5.65, "highest_plasma_frequency_eV": 6.27, "resistivity_times_mean_free_path_along_best_axis_1e-16_ohm_m2": 13.4, "resistivity_times_mean_free_path_along_worst_axis_1e-16_ohm_m2": 15.5}, "structure": {"cell": {"a": 4.934, "c": 7.544}, "sites": [["Ca", "1a", 0, 0, 0], ["Mg", "1b", 0, 0, 0.5], ["In", "1c", 0.5, 0.5, 0], ["In", "4i", 0, 0.5, 0.2857]], "relaxed_in": "r²SCAN", "starting_structure": "a calculated one from the Alexandria database"}, "ground_state": {"method": "r²SCAN", "program": "dft", "energy_above_hull_meV_per_atom": 51, "magnetic_order": "none"}, "notes_on_the_results": {"notes": ["The plasma frequency is 6.27 eV in the ab plane and 5.65 along c, with a root mean square of 6.07. On their own k-mesh, these sums have 0.38 states per eV and atom at the Fermi level.", "The resistivity times λ is 13.4 × 10⁻¹⁶ Ω m² in the ab plane and 15.5 along c, with a harmonic mean of 14.0."]}, "run_times": {"this_property": ["r²SCAN single point with band energies, 2 runs (7 atoms, 256 k-points): 15 s (bands at 50 k-points) and 20 s (bands at 126 k-points) on 4 vCPUs (Intel Xeon).", "r²SCAN single point with band energies, 16 runs (7 atoms, 256 k-points): from 6 s (bands at 320 k-points) to 42 s (bands at 2,646 k-points) on 16 vCPUs, summing to 5.0 min.", "BoltzTraP2, band interpolation and Boltzmann transport, 5 runs (7 atoms): from 14 s (5 bands, 126 irreducible k-points) to 34 s (5 bands, 1,764 irreducible k-points) on 4 vCPUs (Intel Xeon), summing to 97 s.", "BoltzTraP2, band interpolation and Boltzmann transport, 2 runs (7 atoms, 5 bands): 2.0 min (4,750 irreducible k-points) and 16 min (13,230 irreducible k-points) on 32 vCPUs.", "Together these used 11 vCPU-hours."]}}